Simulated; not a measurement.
{"formula": "Na2SrZnAs2", "space_group": "Pmc2_1", "property": "refractive index and optical absorption", "method": {"name": "r²SCAN by independent particles, moved to HSE06's gap, without excitons, local fields, phonons or spin–orbit coupling", "program": "dft", "known_error": "In our tests on 54 crystals with direct gaps over 1.2 eV, it missed the refractive index measured below the gap by 3% on average, while Abbe numbers were about a quarter too high, and absorption near the edge was often only half the measured."}, "caution": "Some of these results are doubtful; see the notes after them.", "structure": {"cell": {"a": 4.401, "b": 8.428, "c": 7.583}, "sites": [["Na", "2a", 0, 0.1602, 0], ["Na", "2b", 0.5, 0.0781, 0.3273], ["Sr", "2a", 0, 0.4428, 0.356], ["Zn", "2b", 0.5, 0.3106, 0.7053], ["As", "2a", 0, 0.1681, 0.6229], ["As", "2b", 0.5, 0.378, 0.0664]], "relaxed_in": "r²SCAN", "starting_structure": "a calculated one from the Alexandria database"}, "values": {"refractive_index_at_long_wavelengths": 3.07, "electronic_permittivity": 9.43, "refractive_index_at_589_nm": 3.53, "refractive_index_at_589_nm_by_polarisation": {"along a": 3.73, "along b": 3.41, "along c": 3.43}, "birefringence_at_long_wavelengths": 0.105, "birefringence_at_589_nm": 0.323, "abbe_number": null, "onset_of_direct_absorption_at_1_per_μm_eV": 0.85, "onset_above_band_gap_eV": 0.19, "onset_of_direct_absorption_at_10_per_μm_eV": 2.24, "direct_absorption_at_589_nm_per_μm": 8.5, "efficiency_of_an_ideal_solar_cell_0.5_μm_thick_by_direct_absorption_percent": 18.8}, "ground_state": {"method": "r²SCAN", "program": "dft", "energy_above_hull_meV_per_atom": 0, "magnetic_order": "none"}, "notes_on_the_results": {"notes": ["Every transition is moved up by 0.23 eV, which makes the least direct gap 0.66 eV, as in HSE06. That is also its band gap.", "The transition across r²SCAN's least direct gap, at Γ, is allowed: its Kane energy 2|p|²/m is 1.16 eV, as a mean over polarisations (3.5 along a, 0.00 along b and 0.00 along c). Another strong transition lies only 0.13 eV higher, and isn't counted.", "Some polarisation reaches 1 per μm at 0.73 eV, and at 0.97 eV all of them do, a spread of 0.24 eV. By axis, it is first reached at 0.73 eV along a, 0.97 eV along b and 0.81 eV along c.", "Up to 8 eV, the mean ε₂, smoothed by 0.1 eV, has a peak of 13 at 3.2 eV.", "Light of 589 nm lies above the direct gap, so the index there is the real part of a complex one, which we haven't tested and which can change fast with the wavelength. The mean index rises by 0.5184 from 656 to 486 nm, for an Abbe number of 4.9, which doesn't count, since the crystal absorbs at or near those wavelengths.", "Sunlight (AM1.5G) offers 61.1 mA/cm² above the band gap of 0.66 eV, of which a film 500 nm thick on a mirror, with no reflection at its front, absorbs 53.5. With only the radiative loss of a perfect absorber with that gap, a film's efficiency would be 18.8%.", "The onsets share the error of HSE06's gap. In our tests on 27 semiconductors to which it gave under 1 eV, HSE06 missed the measured gap by 0.2 eV on average.", "The remaining notes are on the crystal's structure and ground state.", "In r²SCAN, a gap as narrow as this crystal's is often half the real one, or less."]}, "run_times": {"this_property": ["HSE06 single point with band energies (12 atoms, 54 k-points, bands at 3 k-points): 15 s on 16 vCPUs (AMD EPYC).", "r²SCAN single point with independent-particle optics (12 atoms, 108 k-points, 133 bands, k·p interpolation between the k-points): 2.8 min on 4 vCPUs (Intel Xeon).", "r²SCAN single point with independent-particle optics (12 atoms, 108 k-points, 1 k-point for the optics, 26 empty bands): 74 s on 4 vCPUs (Intel Xeon).", "Together these used 20 vCPU-minutes."]}}